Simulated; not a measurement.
{"step": "CHCCC* → CCC* + CH*", "face": "θ-CuAl₂(001)", "about": "Part of a network of reactions for the thermal atomic layer deposition of CuAl2 on itself. The slab was cut from the crystal at rev-vdW-DF2's lattice (a = 6.044, c = 4.870 Å), and is 7.1 Å thick, with its lowest 55% of atoms held and Al outermost. In rev-vdW-DF2 it had the lowest surface energy of 29 endings of 9 low-index faces that aren't polar, each in its smallest cell, at chemical potentials midway between those of the film's equilibria with its two neighbouring solids. In rev-vdW-DF2's tests of this slab with Cl, CO and an adatom, a finer k-mesh than the energies' moved an energy of adsorption by up to 0.07 eV (5.8%), a wider cell (where the site was the same) by 0.02 eV (1.8%), and more held layers by 0.10 eV (8.0%), where the percentages are of those energies' mean size. The film is taken to be this form of the crystal, though it may grow in another, or be amorphous.", "method": "Plane-wave PAW DFT in our DFT code. rev-vdW-DF2 made the structures and vibrations, from starts that learned potentials proposed, and r²SCAN+rVV10, optB88-vdW and RPBE are single points on those structures. optB88-vdW is close kin to rev-vdW-DF2, so their agreement shows little, and RPBE has no dispersion, so it binds large fragments too weakly. A star marks what is adsorbed. Each fragment is alone in its cell on a clean face, where a film that grows is crowded and rough. Energies are electronic, with no zero-point energy unless they say so. The slab is Al64Cu24, with its lowest 48 atoms held, in a cell of 1.46 nm² by 22.5 Å, with a dipole correction. Its k-mesh is 3×3 for structures and 3×3 for energies, which are extrapolated from a Gaussian smearing of 0.2 eV. Each energy had a search for lower electronic states. rev-vdW-DF2's also tested for a magnet, and the other methods have spin only where it found one. Wavenumbers are with the slab held still, so by the reduced mass the stretch of a bond to one of its atoms is too low, by up to about half where that atom is much the lighter. Reactants and products are each at their lowest found, and apart, from runs that aren't among those timed here. Atoms count as bonded within 1.22 times the sum of their covalent radii plus 0.1 Å, and hollows of different stacking aren't told apart.", "search": "The learned potential PET-MAD began 18 scans and 40 guesses with the bonds half made, and refined the lowest, which it also tried at 24 other places. Another learned potential climbed from 32 copies of the lowest tops. DFT tried 2 of the lowest paths, and a lower one may exist. Moves between sites and conformers are taken to be faster than the step. One calculator jumped between all these structures, which is the likely cause of any warning on its trajectory's energy.", "known_errors": ["Against 15 barriers of small molecules on Ru, Rh, Ir and NiAl, derived from measurements (three are those of functionals that match molecular beams, one of them RPBE), the mean absolute error was 0.41 eV (46% of the mean size) in rev-vdW-DF2, 0.50 (55%) in r²SCAN+rVV10, 0.35 (39%) in optB88-vdW and 0.16 (18%) in RPBE. On average rev-vdW-DF2 put the 7 from the gas 0.56 eV (77%) too low, the 5 splittings on the surface 0.29 eV (31%) too low and the 3 recombinations 0.28 eV (22%) too high. In rev-vdW-DF2, 29 differences between them of over 0.2 eV (0.87 on average) were 58% off, and 86% had the right sign. So rev-vdW-DF2 missed our pass mark (0.2 eV and 25%, with differences under 50% off and 85% right in sign). RPBE met it. Trends between faces are barely tested. No measured case had a halogen, a precursor or a large ligand, or was on Mo or a silicide.", "A random 162 steps were searched again on PET-MAD alone, about three times as hard and from another seed. In rev-vdW-DF2 its top was over 0.1 eV lower (about 14% of a typical barrier) in 24, and that much higher in 11. Only 10 of the lower ones were converged saddles that lead to the products, and those were at most 0.5 eV lower.", "As a test of the program alone, VASP made r²SCAN+rVV10 single points on the same structures for 1099 steps of smaller fragments without spin. Its barriers differed from our DFT code's by a mean 0.004 eV (0.6% of their mean size), and by at most 0.03."], "outcome": "The top is a saddle that was converged on DFT's forces, with a negative curvature along its mode. DFT relaxations from its two sides gave the structures before and after it. Those could stop at 0.05 eV/Å, so either may be a shelf and no true minimum.", "top_above_the_reactants_eV": {"rev-vdW-DF2": 1.67, "r²SCAN+rVV10": 1.8, "optB88-vdW": 1.6, "RPBE": 1.68, "range": "0.20 eV, 12% of their mean size (0.20 eV without RPBE)"}, "reaction_energy_eV": {"rev-vdW-DF2": 0.15, "r²SCAN+rVV10": 0.2, "optB88-vdW": -0.06, "RPBE": 0.06, "range": "0.26 eV, 221% of their mean size (0.26 eV without RPBE)", "signs": "differ"}, "rates": {"about": "By transition-state theory, at kT/h over the highest in free energy of the top and the two sides, with no tunnelling, diffusion or count of equivalent paths. Where two fragments meet, a constant is per site, and is to be multiplied by both coverages. The adsorbate's atoms vibrate harmonically on a rigid slab, with imaginary modes and those under 50 cm⁻¹ raised to that, which understates the entropy of what is loosely bound.", "°C": [200, 300, 400], "forward": {"rev-vdW-DF2_zero_point_change_to_the_top_eV": -0.09, "rev-vdW-DF2_prefactor_over_the_top_at_300_°C_per_s": "9.9e+12", "log10_rate_constant_per_s": {"rev-vdW-DF2": [-3.9, -0.9, 1.2], "r²SCAN+rVV10": [-5.3, -2.1, 0.2], "optB88-vdW": [-3.2, -0.3, 1.7], "RPBE": [-4.0, -1.0, 1.1], "range": [2.1, 1.8, 1.5], "range_without_RPBE": [2.1, 1.8, 1.5]}}, "backward": {"rev-vdW-DF2_zero_point_change_to_the_top_eV": -0.05, "rev-vdW-DF2_prefactor_over_the_top_at_300_°C_per_s": "1.1e+13", "log10_rate_constant_per_s": {"rev-vdW-DF2": [-2.6, 0.2, 2.1], "r²SCAN+rVV10": [-3.5, -0.5, 1.5], "optB88-vdW": [-4.2, -1.1, 1.0], "RPBE": [-3.7, -0.7, 1.4], "range": [1.6, 1.3, 1.1], "range_without_RPBE": [1.6, 1.3, 1.1]}}}, "in_rev-vdW-DF2": {"apart": {"CHCCC*": "C to 3 Al; C to 1 Al (×2); C to 2 Al", "CH*": "C to 3 Al", "CCC*": "C to 2 Al (×3)"}, "along_the_path": {"before": {"eV_against_the_top_on_the_structures_mesh": -1.22, "parting_C3–C4_Å": 1.44, "bonded": "C to 3 Al; C to 1 Al (×2); C to 2 Al"}, "top": {"eV_against_the_top_on_the_structures_mesh": 0.0, "parting_C3–C4_Å": 2.11, "bonded": "C to 2 Al (×2); C to 1 Al; C to 3 Al"}, "after": {"eV_against_the_top_on_the_structures_mesh": -1.18, "parting_C3–C4_Å": 3.23, "bonded": "C to 2 Al (×2); C to 2 Al and 1 Cu; C to 3 Al"}}, "at_the_top": {"bonds_to_the_slab_Å": {"C1–Al(s)": [2.02, 2.03], "C2–Al(s)": [2.25], "C3–Al(s)": [2.04, 2.05], "C4–Al(s)": [1.99, 2.1, 2.11]}, "own_bonds_Å": {"C1–C2": 1.32, "C2–C3": 1.34, "C4–H5": 1.1}, "bader_charge_e": -4.13, "bader_charges_e": {"C1": -1.18, "C2": -0.48, "C3": -0.91, "C4": -1.64, "H5": 0.07}, "work_function_eV": {"clean": 4.06, "with_it": 4.29}, "largest_move_of_a_slab_atom_Å": 0.76, "wavenumbers_cm-1": "425i 207 272 342 362 401 425 485 526 567 645 775 1144 1579 3018", "structure_Å": "C1 0.00 0.00 1.38; C2 0.60 -1.15 1.65; C3 1.20 -2.34 1.58; C4 3.28 -2.11 1.28; H5 3.43 -2.11 2.37; Al(s) -1.47 -0.56 0.11; Al(s) 0.67 1.46 0.16; Al(s) 1.87 -1.51 -0.17; Al(s) 0.71 -4.03 0.54; Al(s) 3.92 -3.66 0.21; Al(s) 4.45 -0.66 0.32"}}, "notes_on_the_results": {"doubts": ["CCC* moves an atom of the slab by 0.86 Å, so it doesn't simply lie on the face as that was cut.", "The top moves an atom of the slab by 0.76 Å, so it doesn't simply lie on the face as that was cut."]}, "run_times": ["a search for a fragment's poses with the learned potential PET-MAD (93 atoms): 683 s on 16 vCPUs (AMD EPYC).", "a search for a step's saddles with the learned potential PET-MAD (93 atoms): 468 s on 16 vCPUs (AMD EPYC).", "rev-vdW-DF2 search for a saddle and its ends in our DFT code, with the learned potential PET-MAD choosing the steps (93 atoms): 1,476 s on 16 vCPUs (AMD EPYC).", "rev-vdW-DF2 relaxation of a slab in our DFT code (88 atoms): 45 s on 16 vCPUs (AMD EPYC).", "rev-vdW-DF2 single point on a slab in our DFT code, with a search for lower electronic states, 3 runs (88 to 93 atoms): 23 to 299 s each on 16 vCPUs (AMD EPYC).", "r²SCAN+rVV10 single point on a slab in our DFT code, with a search for lower electronic states, 2 runs (88 to 93 atoms): 96 to 165 s each on 16 vCPUs (AMD EPYC).", "optB88-vdW single point on a slab in our DFT code, with a search for lower electronic states, 2 runs (88 to 93 atoms): 29 to 73 s each on 16 vCPUs (AMD EPYC).", "RPBE single point on a slab in our DFT code, with a search for lower electronic states, 2 runs (88 to 93 atoms): 28 to 46 s each on 16 vCPUs (AMD EPYC).", "searches for saddles and their ends with a learned potential, and not DFT (93 atoms): 20 s on one shared H100.", "rev-vdW-DF2 force constants of an adsorbate by finite differences in our DFT code (93 atoms): 983 s on 16 vCPUs (AMD EPYC)."]}